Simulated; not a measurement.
{"formula": "AgSbF6", "space_group": "Ia-3", "property": "point defect", "of": {"defect": "Ag vacancy"}, "method": {"name": "r²SCAN supercell at one k-point, searched from several starting structures in PBEsol, corrected for its size, and set against HSE06's band edges", "program": "VASP 6.6.1, with our DFT code for the band edges and the permittivity, and pydefect 0.10.1 for the correction"}, "notes": ["The band edges are HSE06's, by our DFT code, 3.7 eV apart. Aligned by the mean electrostatic potential, HSE06's valence-band top lies 1.08 eV below r²SCAN's, and its conduction-band bottom 0.55 eV above r²SCAN's, whose gap is 2.10 eV with the supercell's settings. These values leave out spin–orbit coupling, which narrows the ground state's gap by 0.15 eV. Unless it is said below, a deep level stays put while those edges move, so its depth changes by that edge's shift.", "The remaining notes are on the crystal's structure and ground state.", "r²SCAN puts Cu's and Ag's filled d levels too high, so such a compound's gap is typically 1 to 2 eV too narrow, and can close.", "With spin–orbit coupling a gap in r²SCAN is usually too narrow, so it needn't be nearer the real one than the gap without."], "caution": "Some of these results are doubtful; see the notes after them.", "structure": {"cell": {"a": 9.72}, "sites": [["Ag", "8a", 0, 0, 0], ["Sb", "8b", 0.25, 0.25, 0.25], ["F", "48e", 0.1039, 0.1361, 0.3118]], "relaxed_in": "r²SCAN", "starting_structure": "a measured one from the Crystallography Open Database"}, "values": {"stable_charges": null, "transition_levels": null, "formation_energy_with_fermi_level_at_valence_band_top_eV": null, "formation_energy_with_fermi_level_in_mid_gap_eV": null}, "ground_state": {"method": "r²SCAN", "program": "our DFT code", "energy_above_hull_meV_per_atom": 0, "magnetic_order": "none"}, "notes_on_the_results": {"notes": ["Charges from +1 to −1 were calculated, in a supercell of 64 atoms whose images lie 9.7 Å apart. There, at one mean-value k-point, away from Γ, VASP relaxed six defect structures with PBEsol, and then, with r²SCAN, the best at each charge that the defect held. A relaxation stops, often at its first step in the second functional, once it is predicted to gain under 4 meV more in the first or 8 meV in the second, and that gain is counted. One that runs out of steps may have up to 50 meV left. The size correction (after Kumagai and Oba) uses a static permittivity taken as 10.2. In our DFT code's perturbation theory with r²SCAN a polar vibration is too near zero in frequency to fix the permittivity, and that vibration is taken as real and very soft.", "The defect's levels aren't settled, since at a charge of +1 the whole cell rearranged. Started from the same rearrangement, the perfect supercell gains nothing that matters in PBEsol, so the rearrangement is the defect's own, and reaches too far for this cell.", "The study goes on without counting those runs of the defect, so none of the numbers below is settled. That leaves no calculated state at a charge of +1, though one there may be stable. It may lie far lower, so any formation energy below may be far too high, and any charge beyond those that were calculated is a guess. As the Fermi level rises through the gap, the defect's charge goes from 0 to −1. (0/−1) lies 1.29 eV above the valence-band top and 2.44 eV below the conduction-band bottom: its hole traps itself on a single Ag (one with 6 F neighbours). That comes from the closed shell's own orbital, counted from the band edge, which avoids the self-interaction that spreads such a carrier. This level moves with that edge, so HSE06's shift is no part of its depth.", "At a charge of −1, its 6 nearest F (at first 2.47 Å away) move about 0.05 Å outwards. At a charge of 0 the defect has the trapped hole. 84% of its orbital is on one Ag. The Ag's 6 bonds to F, of 2.45 to 2.49 Å, change by between −0.22 and +0.03 Å.", "Formation energy, not settled: −0.71 eV with the Fermi level in mid-gap (−0.14 eV at the valence-band top and −2.58 eV at the conduction-band bottom), under the conditions of growth that favour the defect most, with a chemical potential, counted from the element at 0 K, of −1.80 eV for Ag, in equilibrium with solid Ag₃Sb₄F₂₄ from the Materials Project. Under the conditions that favour it least, it costs 1.80 eV more. Where the energy is below zero, the defect would form until it had moved the Fermi level.", "At a charge of 0 the defect can capture an electron from the conduction-band bottom, which frees 2.44 eV. Its luminescence isn't settled, since its levels aren't, so these numbers are only for information. The atoms then move, by 7.4 amu^½ Å in mass-weighted distance, and give 0.98 eV to phonons, so the emission peaks at 1.45 eV. Of that relaxation, 0.45 eV is the correction for the cell's size, mostly for the ions' polarisation beyond it. The motion and its forces are only those within the cell. By the forces that set off that motion, the phonons' mean energy is 52 meV, and so the Huang–Rhys factor is 19. That makes the band 0.53 eV wide at half its height in the cold, and 0.61 eV at 300 K. The two states' parabolas cross 0.54 eV up, which is the classical barrier to capture without light. Any error in HSE06's gap passes into these energies.", "At a charge of +1 at least one starting structure didn't settle, or rearranged the whole cell, and is left out.", "The remaining notes are on the crystal's structure and ground state.", "Learned potentials relaxed some other structures of this formula and put them higher, and DFT didn't calculate them, so one may still be lower.", "The ground state's band edges weren't searched for again with spin–orbit coupling, so its gap with that may be too wide."], "on_the_method": {"known_error": "This sort of defect wasn't checked systematically, but donors' levels deeper than 0.1 eV were 0.4 eV from measured ones on average, and anion vacancies' 0.6 eV; formation energies were 0.5 eV off for Schottky and Frenkel pairs, nearly all in halides, and a like calculation of neutral oxygen vacancies was 0.8 eV off."}}, "run_times": {"this_property": ["Our DFT code, r²SCAN single point (32 atoms, 5×5×5 k-mesh): 13 s on 16 vCPUs (Intel Xeon).", "Our DFT code, HSE06 single point (32 atoms, 3×3×3 k-mesh): 46 s on 16 vCPUs (Intel Xeon).", "Our DFT code, r²SCAN single point with band energies (32 atoms, 4×4×4 k-mesh, bands at 4 k-points): 21 s on 4 vCPUs (Intel Xeon).", "Our DFT code, r²SCAN DFPT Γ-point phonons, permittivity and Born charges with their ground state (32 atoms, 32 k-points, further k-points of its own for the field's response): 2.2 min on 16 vCPUs (AMD EPYC).", "pydefect, finite-size charge corrections, 9 runs: 2 to 4 s each on 4 vCPUs (AMD EPYC), summing to 26 s.", "Its runs, timed or not, include those on the perfect crystal, and any on an element, but not those behind its hull of competing phases."]}}